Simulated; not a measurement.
{"formula": "Sc3AgAu2", "space_group": "P4/mmm", "property": "electric field gradients and quadrupole couplings", "method": {"name": "r²SCAN", "program": "dft", "known_error": "These runs use's own PAW data, which differ from the ground state's."}, "notes": ["The gradients are for atoms at rest. Vzz is the tensor's principal value of largest size. A coupling is the size of eQVzz/h, for the isotope's tabulated quadrupole moment Q (Stone, IAEA, INDC(NDS)-0833, 2021). A site's number counts its element's sites in the structure's order.", "Spin–orbit coupling is left out, which can move the gradients at and beside Au. In our tests it moved some heavy elements' by next to nothing, and Bi's in Bi₂Se₃ by over half."], "caution": "Some of these results are doubtful; see the notes after them.", "values": {"sites": {"Sc1": {"Vzz_1e21_V_per_m2": 0.24, "asymmetry": 0.0, "isotope": "45Sc", "quadrupole_coupling_size_MHz": 1.27, "highest_NQR_line_MHz": 0.272}, "Sc2": {"Vzz_1e21_V_per_m2": -0.13, "asymmetry": 0.0, "isotope": "45Sc", "quadrupole_coupling_size_MHz": 0.715, "highest_NQR_line_MHz": 0.153}, "Ag": {"Vzz_1e21_V_per_m2": 2.23, "asymmetry": 0.0}, "Au": {"Vzz_1e21_V_per_m2": -3.03, "asymmetry": 0.0, "Vzz_axis": "along c", "isotope": "197Au", "quadrupole_coupling_size_MHz": 40.1, "highest_NQR_line_MHz": 20.0}}}, "structure": {"cell": {"a": 3.401, "c": 10.134}, "sites": [["Sc", "1a", 0, 0, 0], ["Sc", "2g", 0, 0, 0.3295], ["Ag", "1d", 0.5, 0.5, 0.5], ["Au", "2h", 0.5, 0.5, 0.1668]], "relaxed_in": "r²SCAN", "starting_structure": "a calculated one from the Alexandria database"}, "ground_state": {"method": "r²SCAN", "program": "dft", "energy_above_hull_meV_per_atom": 16, "magnetic_order": "none"}, "notes_on_the_results": {"notes": ["By Löwdin's projections in the DFT code, Au's d orbitals hold 9.60 electrons, and dxy + dx²−y² − (dxz + dyz)/2 − dz² is 0.00, with z along the axis of Vzz. These counts move charge from anions to cations, so they compare only between sites with like neighbours, and to about 0.03 electron. A positive imbalance makes Vzz more positive, but uneven p orbitals, which aren't counted, often outweigh it.", "The gradient at Au is less sure than the known error says. Those of linear gold(I) were 11 to 38% too small, and those of square-planar gold(III) up to 1.9 mm/s off, most of all where the measured one is near zero.", "At Sc1, Sc2 and Ag, a coarser mesh of k-points may change the gradient by up to a quarter, or by 0.04 × 10²¹ V/m² where it is small."]}, "run_times": {"this_property": ["r²SCAN single point with electric field gradients (6 atoms, 3,380 k-points): 43 s on 4 vCPUs (Intel Xeon).", "r²SCAN single point with electric field gradients on a coarser k-mesh as a check (6 atoms, 1,568 k-points): 20 s on 4 vCPUs (Intel Xeon).", "r²SCAN single point (6 atoms, 726 k-points): 16 s on 4 vCPUs (AMD EPYC).", "Together these used 5.3 vCPU-minutes."]}}